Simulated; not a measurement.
{"material": "amorphous Ta₀.₇Y₀.₃O₂.₂ on 4H-SiC", "family": "amorphous insulators on GaN and silicon carbide", "design": {"channel": "4H-SiC", "host": "Ta", "guest": "Y", "share": 0.3, "nitrogen": 0}, "what": "one cell of amorphous Ta₀.₇Y₀.₃O₂.₂", "formula": "Ta21Y9O66", "method": "Quenched from the melt with the learned potential PET-MAD, which also gave the vibrations, and relaxed with its cell in r²SCAN (our DFT code). The gap with vibrations is from one snapshot, so its difference from the gap at rest is noisy. A gap is at Γ. It passes over one filled level for every 20 anions, and up to as many empty ones that are spread over fewer than ten atoms. The optical permittivity is from r²SCAN in VASP.", "check_against_measurements": {"summary": "Barriers for holes were compared with 18 photoemission values from three groups, mostly of simple oxides on GaN. A change of insulator within one group's values was 0.63 eV off, against 1.03 eV for predicting no change, but among the metal oxides alone it was hardly better than predicting no change. Barriers for electrons failed the same check (1.6 eV off, no better than no change), and oxynitrides, the interface's own dipole and the other properties are unchecked.", "properties": {"barrier for holes": {"bar": "missed, with an error in a change of 0.63 eV, where 0.5 was allowed and predicting no change gives 1.03", "least_change_taken_as_resolved": "0.65 eV"}}, "failed": {"barrier for electrons": "an error in a change of 1.63 eV, against a bar of 0.50 and 1.60 for predicting no change"}}, "known_limit": "Against 12 measured cases on GaN and SiC, ten of this method's conduction edges were within about 0.8 eV, as often high as low. MgO's was about 3 eV too low, and that of an oxide of Al and Ti 1.5 eV too high. So a change in the barrier for electrons between insulators was no better than predicting none.", "caveats": ["By our own rule, a cell is partly crystallised if its cations' strongest Bragg peak is over half a perfect crystal's. Glassy ones have 0.15 to 0.4 of it, and some lie between.", "The hybrid's gaps of these glasses can miss those of real films by about 2 eV either way. Silica's is 9.9 eV against a measured 8.9 (Afanas'ev and Stesmans, 2000), and MgO's barriers on GaN are 2.3 eV for holes and 0.1 for electrons, against a measured 1.2 and 2.8 (Supardan and colleagues, 2019)."], "quench_ps": 14.1, "partly_crystallised": false, "density_g_cm3": 6.827, "optical_permittivity_zz": 3.889, "gap_ev": {"r2scan": 4.089, "hse06": 5.172, "dielectric_dependent_pbe0": 6.008, "dielectric_dependent_pbe0_with_vibrations": 5.793}, "cations": {"Ta": {"anions_around": 5.571, "median_bond_angstrom": 1.965}, "Y": {"anions_around": 7.333, "median_bond_angstrom": 2.359}}, "largest_force_left_ev_angstrom": 0.038, "structure_from_learned_potential": {"lattice_angstrom": [[11.127, 0.0, 0.0], [0.0, 11.127, 0.0], [0.0, 0.0, 11.127]], "sites_fractional": [["Ta", 0.9518, 0.5462, 0.5049], ["O", 0.2227, 0.8802, 0.5875], ["O", 0.7373, 0.348, 0.4657], ["O", 0.2083, 0.5536, 0.0479], ["Ta", 0.1514, 0.0249, 0.2352], ["Y", 0.6289, 0.4819, 0.3576], ["Y", 0.5472, 0.3105, 0.8715], ["Ta", 0.6259, 0.0261, 0.9875], ["O", 0.4294, 0.1089, 0.647], ["O", 0.9876, 0.3763, 0.3952], ["O", 0.6663, 0.6448, 0.2327], ["Ta", 0.0958, 0.6559, 0.1342], ["O", 0.0983, 0.835, 0.1851], ["O", 0.5574, 0.0618, 0.1523], ["O", 0.196, 0.283, 0.8304], ["Y", 0.3447, 0.2755, 0.394], ["Ta", 0.2935, 0.2066, 0.7006], ["O", 0.6561, 0.0289, 0.6168], ["Ta", 0.6921, 0.7327, 0.5837], ["O", 0.045, 0.9837, 0.3616], ["O", 0.7095, 0.7902, 0.4227], ["O", 0.379, 0.6208, 0.6966], ["O", 0.318, 0.7105, 0.4746], ["O", 0.6918, 0.254, 0.7034], ["O", 0.4986, 0.8365, 0.2512], ["Ta", 0.5257, 0.9816, 0.7207], ["O", 0.1511, 0.7709, 0.7771], ["O", 0.5046, 0.3112, 0.2559], ["Y", 0.6178, 0.1855, 0.513], ["Ta", 0.8178, 0.7177, 0.2912], ["Ta", 0.6315, 0.2282, 0.1949], ["O", 0.6353, 0.7131, 0.7527], ["O", 0.5065, 0.3492, 0.5086], ["O", 0.3191, 0.4681, 0.5265], ["Ta", 0.1182, 0.9294, 0.7204], ["Ta", 0.0782, 0.3433, 0.24], ["O", 0.059, 0.0476, 0.0912], ["Ta", 0.2925, 0.5613, 0.3806], ["O", 0.3124, 0.0327, 0.1437], ["O", 0.4604, 0.1032, 0.3816], ["Ta", 0.0363, 0.6461, 0.8135], ["O", 0.5814, 0.481, 0.7682], ["O", 0.8645, 0.1456, 0.4912], ["O", 0.9436, 0.7519, 0.4182], ["O", 0.2289, 0.4104, 0.3058], ["O", 0.182, 0.1883, 0.2842], ["Y", 0.8302, 0.0026, 0.7547], ["O", 0.204, 0.0674, 0.7764], ["O", 0.5168, 0.8368, 0.5896], ["O", 0.0349, 0.4953, 0.184], ["O", 0.5161, 0.1031, 0.8654], ["O", 0.5664, 0.5848, 0.5354], ["Y", 0.1392, 0.7992, 0.4057], ["O", 0.3854, 0.381, 0.9649], ["Y", 0.0761, 0.1478, 0.924], ["Ta", 0.4668, 0.4794, 0.6237], ["O", 0.2294, 0.231, 0.5565], ["O", 0.4059, 0.3346, 0.7259], ["O", 0.4159, 0.6632, 0.0817], ["O", 0.7099, 0.1425, 0.3254], ["O", 0.2131, 0.6643, 0.263], ["O", 0.0545, 0.7228, 0.9788], ["O", 0.932, 0.4079, 0.6191], ["O", 0.1047, 0.5807, 0.4469], ["O", 0.0037, 0.9578, 0.8589], ["Ta", 0.7054, 0.5939, 0.8437], ["O", 0.8289, 0.8832, 0.2414], ["Ta", 0.3629, 0.774, 0.6316], ["Ta", 0.424, 0.9857, 0.262], ["Ta", 0.8397, 0.325, 0.7317], ["O", 0.655, 0.9401, 0.8266], ["Ta", 0.2241, 0.4131, 0.9573], ["O", 0.9228, 0.1957, 0.8013], ["O", 0.8665, 0.6586, 0.8495], ["O", 0.8023, 0.85, 0.6313], ["Y", 0.8647, 0.9466, 0.4457], ["O", 0.6484, 0.2205, 0.0211], ["O", 0.1122, 0.5014, 0.8437], ["Y", 0.9409, 0.8847, 0.0656], ["O", 0.0093, 0.6354, 0.6484], ["O", 0.6483, 0.6252, 0.9924], ["O", 0.9943, 0.9691, 0.62], ["O", 0.3877, 0.8848, 0.766], ["O", 0.5777, 0.8687, 0.0266], ["O", 0.4417, 0.5418, 0.3199], ["Ta", 0.5516, 0.7261, 0.1201], ["O", 0.7428, 0.351, 0.2326], ["O", 0.7937, 0.6025, 0.5952], ["Ta", 0.8505, 0.2633, 0.3721], ["O", 0.793, 0.4287, 0.8524], ["O", 0.2749, 0.9361, 0.3389], ["O", 0.1343, 0.308, 0.0599], ["O", 0.9183, 0.6867, 0.1552], ["O", 0.9495, 0.2299, 0.2272], ["O", 0.7931, 0.0177, 0.9865], ["O", 0.8336, 0.5581, 0.3739]]}, "structure_after_r2scan": {"lattice_angstrom": [[10.822, -0.082, 0.071], [-0.082, 11.339, -0.202], [0.071, -0.202, 11.214]], "sites_fractional": [["Ta", 0.9478, 0.5248, 0.5058], ["O", 0.215, 0.8829, 0.5776], ["O", 0.7395, 0.3551, 0.4626], ["O", 0.2159, 0.5447, 0.0563], ["Ta", 0.1466, 0.0315, 0.2357], ["Y", 0.6312, 0.4857, 0.3552], ["Y", 0.5558, 0.3093, 0.8653], ["Ta", 0.6209, 0.0269, 0.9821], ["O", 0.4287, 0.1175, 0.6463], ["O", 0.9872, 0.3745, 0.3954], ["O", 0.6618, 0.6474, 0.2351], ["Ta", 0.1018, 0.6552, 0.1345], ["O", 0.1019, 0.8335, 0.1844], ["O", 0.5549, 0.0682, 0.1468], ["O", 0.1909, 0.2815, 0.8364], ["Y", 0.3399, 0.2817, 0.3972], ["Ta", 0.2886, 0.2122, 0.6997], ["O", 0.6494, 0.0213, 0.6017], ["Ta", 0.6922, 0.7265, 0.5889], ["O", 0.0356, 0.9927, 0.3586], ["O", 0.7086, 0.7867, 0.4324], ["O", 0.3755, 0.6185, 0.7021], ["O", 0.3122, 0.7086, 0.4845], ["O", 0.6905, 0.2484, 0.7014], ["O", 0.5045, 0.8493, 0.2524], ["Ta", 0.5187, 0.985, 0.7125], ["O", 0.1693, 0.7657, 0.7579], ["O", 0.4947, 0.3161, 0.2507], ["Y", 0.6166, 0.1851, 0.5116], ["Ta", 0.8189, 0.7224, 0.2909], ["Ta", 0.6257, 0.2357, 0.1879], ["O", 0.648, 0.7077, 0.7606], ["O", 0.5058, 0.3497, 0.5114], ["O", 0.3145, 0.4694, 0.5256], ["Ta", 0.1261, 0.9322, 0.7187], ["Ta", 0.0793, 0.347, 0.2328], ["O", 0.0536, 0.0415, 0.0918], ["Ta", 0.288, 0.5627, 0.3851], ["O", 0.3108, 0.0323, 0.1422], ["O", 0.4581, 0.1117, 0.3809], ["Ta", 0.0574, 0.6401, 0.8104], ["O", 0.5841, 0.4817, 0.7665], ["O", 0.8504, 0.1481, 0.4853], ["O", 0.9437, 0.7778, 0.4049], ["O", 0.2288, 0.4124, 0.3065], ["O", 0.1808, 0.1928, 0.2825], ["Y", 0.835, 0.9912, 0.7689], ["O", 0.1994, 0.0755, 0.7752], ["O", 0.5131, 0.823, 0.6108], ["O", 0.0353, 0.4945, 0.1851], ["O", 0.5135, 0.1042, 0.862], ["O", 0.5693, 0.5821, 0.5399], ["Y", 0.1421, 0.8083, 0.3974], ["O", 0.3979, 0.3785, 0.9695], ["Y", 0.0756, 0.1454, 0.932], ["Ta", 0.4649, 0.4793, 0.6266], ["O", 0.2222, 0.2351, 0.5587], ["O", 0.4008, 0.3417, 0.7281], ["O", 0.4172, 0.6724, 0.0884], ["O", 0.7009, 0.1522, 0.316], ["O", 0.2149, 0.6653, 0.2674], ["O", 0.0762, 0.717, 0.9778], ["O", 0.9313, 0.3903, 0.6227], ["O", 0.0928, 0.5847, 0.4428], ["O", 0.0101, 0.9402, 0.86], ["Ta", 0.7139, 0.5905, 0.8465], ["O", 0.809, 0.8717, 0.2214], ["Ta", 0.3458, 0.7672, 0.6436], ["Ta", 0.4254, 0.9937, 0.26], ["Ta", 0.8439, 0.3125, 0.7381], ["O", 0.6439, 0.9401, 0.8191], ["Ta", 0.2339, 0.4102, 0.9592], ["O", 0.9224, 0.1848, 0.8088], ["O", 0.8827, 0.6481, 0.8526], ["O", 0.8049, 0.8466, 0.6377], ["Y", 0.8585, 0.9484, 0.4634], ["O", 0.6494, 0.22, 0.0161], ["O", 0.1391, 0.5039, 0.8434], ["Y", 0.9442, 0.8731, 0.0629], ["O", 0.0201, 0.6031, 0.6536], ["O", 0.6566, 0.6329, 0.9942], ["O", 0.9955, 0.9793, 0.6287], ["O", 0.3642, 0.904, 0.7574], ["O", 0.5752, 0.8728, 0.024], ["O", 0.4414, 0.5459, 0.3249], ["Ta", 0.558, 0.7354, 0.1219], ["O", 0.7417, 0.3549, 0.2311], ["O", 0.8011, 0.6016, 0.5958], ["Ta", 0.8457, 0.2611, 0.3672], ["O", 0.7896, 0.4189, 0.8559], ["O", 0.2719, 0.9476, 0.3379], ["O", 0.1374, 0.3066, 0.0611], ["O", 0.9224, 0.6814, 0.1535], ["O", 0.9467, 0.2334, 0.2211], ["O", 0.7932, 0.0133, 0.9775], ["O", 0.8363, 0.5653, 0.376]]}, "run_times": ["r²SCAN and HSE06 on the channel's crystal in our DFT code (8 atoms): 8 s on 16 vCPUs (Intel Xeon).", "melt, quench and vibrations of the glass with PET-MAD, 6 runs (96 atoms): 1,650 to 1,811 s each on 4 vCPUs (AMD EPYC).", "r²SCAN relaxation of the glass in our DFT code, 6 runs (96 atoms): 253 to 549 s each on 16 vCPUs (AMD EPYC, Intel Xeon).", "levels of the glass in our DFT code, once with HSE06 and twice with dielectric-dependent PBE0, 6 runs (96 atoms): 205 to 773 s each on 16 vCPUs (AMD EPYC, Intel Xeon).", "melt and quench of the insulator on the channel with PET-MAD, 10 runs (276 atoms): 785 to 1,964 s each on 16 vCPUs (AMD EPYC, Intel Xeon).", "r²SCAN relaxation of the stack in our DFT code, 10 runs (372 atoms): 167 to 410 s each on 16 vCPUs (AMD EPYC, Intel Xeon)."]}